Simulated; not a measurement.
{"formula": "BaV2(P2O7)2", "space_group": "P-1", "property": "phonon spectrum", "method": {"name": "harmonic phonons by finite displacements in r²SCAN+U", "program": "The DFT code for the forces and phonopy 4.13 for the interpolation, with our own scripts for the force constants and sums", "known_error": "In our tests of r²SCAN on magnetic insulators, mostly with a U, the highest optical frequency at Γ, without any longitudinal shift, was typically 1% from the measured one and at worst 35% (17 crystals), and the entropy, which lacks the spins' part, up to 22% too low (4)."}, "notes": ["The force constants are from frozen waves at 8 distinct wavevectors, on a superlattice that is at least 12 Å across.", "The LO–TO splitting is from Born charges and ε∞ found by perturbation theory with PBEsol+U, on the crystal as relaxed in PBEsol+U, with a U of 2.4 eV on V, so the longitudinal modes and the highest frequency are less sure than the rest.", "The optical frequencies at Γ are without the shift of the longitudinal modes.", "The sums over the modes are given whether or not the crystal survives to each temperature, and leave out anharmonicity, thermal expansion and the spins' part.", "An instability between the calculated wavevectors could be missed, as could a weak one to a uniform strain.", "The Debye temperature is that of a Debye spectrum with the same mean frequency, and can lie far from the usual one, which rests on the sound waves.", "The dispersion's lines are in the reciprocal axes of the conventional cell, and run from Γ up to the wave that doubles the primitive cell. A point with * is interpolated, which is least sure for the lowest branches, and can make a real mode imaginary. At ζ = 0 the longitudinal modes have their shift for that direction.", "Wavevectors q are in the reciprocal axes of the conventional cell.", "The remaining notes are on the crystal's structure and ground state.", "In our tests on oxides, the gap in r²SCAN with a U missed measured ones by 0.5 eV on average, and was about as often too wide as too narrow.", "r²SCAN+U can choose the wrong magnetic order, or give one to a crystal that really has none."], "caution": "The crystal's structure or ground state is in some doubt; see the notes after the results.", "values": {"has_imaginary_modes": false, "highest_frequency_cm-1": 1275, "optical_frequencies_at_gamma_cm-1": [60, 97, 103, 116, 116, 140, 162, 165, 171, 184, 199, 202, 206, 226, 235, 244, 248, 255, 293, 304, 315, 323, 334, 339, 341, 349, 365, 392, 400, 407, 432, 447, 490, 509, 514, 519, 548, 555, 571, 577, 587, 598, 629, 636, 766, 774, 918, 923, 1007, 1009, 1035, 1040, 1057, 1061, 1069, 1103, 1107, 1123, 1128, 1222], "highest_longitudinal_frequency_at_gamma_cm-1": 1269, "frequencies_at_zone_boundary_cm-1": {"q = (1/2, 1/2, 1/2)": [36, 71, 74, 84, 105, 105, 133, 152, 157, 166, 169, 186, 191, 193, 203, 221, 223, 243, 245, 274, 279, 284, 298, 313, 315, 329, 338, 352, 360, 380, 386, 387, 404, 431, 449, 496, 501, 508, 520, 541, 560, 580, 586, 591, 609, 634, 642, 768, 788, 926, 926, 998, 1003, 1030, 1046, 1057, 1057, 1075, 1102, 1121, 1130, 1217, 1218], "q = (1/2, 1/2, 0)": [36, 68, 74, 85, 105, 117, 134, 147, 156, 160, 168, 173, 190, 194, 195, 223, 225, 252, 269, 276, 277, 290, 308, 312, 313, 318, 329, 347, 365, 378, 379, 385, 403, 432, 440, 493, 503, 509, 517, 558, 562, 579, 585, 586, 600, 640, 644, 775, 780, 928, 931, 999, 1003, 1030, 1040, 1053, 1071, 1079, 1105, 1119, 1137, 1204, 1216], "q = (0, 0, 1/2)": [44, 56, 65, 83, 94, 101, 110, 122, 126, 150, 160, 172, 182, 182, 203, 219, 228, 235, 239, 245, 260, 303, 310, 323, 328, 330, 337, 349, 375, 376, 396, 398, 400, 435, 446, 493, 501, 512, 522, 553, 556, 584, 585, 595, 596, 623, 633, 772, 775, 918, 931, 1008, 1008, 1038, 1042, 1057, 1067, 1085, 1097, 1118, 1118, 1174, 1275], "q = (1/2, 0, 1/2)": [46, 69, 79, 102, 112, 124, 139, 142, 147, 167, 171, 176, 193, 197, 211, 211, 217, 228, 233, 261, 271, 276, 281, 312, 323, 342, 353, 362, 366, 371, 374, 399, 400, 440, 447, 489, 506, 516, 518, 553, 575, 577, 581, 598, 599, 633, 643, 764, 782, 914, 950, 1006, 1016, 1047, 1050, 1059, 1077, 1086, 1108, 1112, 1120, 1156, 1248], "q = (0, 1/2, 1/2)": [46, 83, 88, 90, 114, 115, 138, 145, 153, 155, 164, 169, 176, 199, 205, 211, 217, 224, 239, 260, 261, 296, 301, 319, 320, 333, 336, 348, 360, 380, 384, 389, 399, 439, 444, 487, 499, 511, 523, 547, 559, 588, 588, 596, 603, 624, 652, 772, 773, 925, 930, 1004, 1012, 1028, 1044, 1052, 1059, 1088, 1094, 1120, 1121, 1194, 1235], "q = (0, 1/2, 0)": [46, 70, 81, 93, 95, 118, 133, 142, 156, 162, 166, 182, 188, 195, 197, 215, 220, 222, 247, 252, 290, 292, 300, 310, 316, 321, 332, 350, 359, 369, 378, 388, 412, 432, 443, 498, 499, 515, 520, 545, 563, 575, 586, 595, 605, 633, 651, 767, 774, 931, 932, 1009, 1010, 1028, 1039, 1045, 1071, 1081, 1091, 1113, 1150, 1196, 1217], "q = (1/2, 0, 0)": [50, 76, 79, 98, 103, 117, 139, 140, 155, 163, 165, 178, 182, 191, 207, 210, 220, 229, 237, 263, 286, 294, 302, 305, 311, 332, 336, 354, 361, 374, 379, 399, 399, 434, 443, 504, 507, 509, 517, 556, 572, 578, 581, 594, 596, 642, 645, 764, 780, 929, 932, 1010, 1014, 1042, 1057, 1061, 1071, 1079, 1093, 1108, 1120, 1196, 1230]}, "dispersion_cm-1": {"(ζ, 0, 0)": {"ζ = 0": [0, 0, 0, 66, 97, 103, 116, 121, 140, 165, 166, 171, 185, 200, 202, 206, 227, 235, 244, 248, 255, 293, 304, 315, 325, 338, 339, 341, 349, 389, 392, 407, 411, 434, 447, 496, 509, 514, 519, 555, 571, 571, 578, 598, 601, 630, 636, 772, 774, 923, 933, 1009, 1012, 1040, 1050, 1057, 1067, 1081, 1103, 1107, 1128, 1188, 1223], "ζ = 1/4*": [44, 46, 62, 90, 96, 117, 127, 139, 149, 160, 164, 170, 177, 191, 203, 212, 223, 237, 242, 250, 267, 293, 304, 311, 325, 333, 339, 341, 356, 383, 387, 398, 410, 434, 445, 499, 507, 515, 517, 557, 571, 572, 582, 593, 598, 637, 641, 767, 778, 925, 933, 1009, 1013, 1040, 1056, 1058, 1069, 1080, 1098, 1106, 1125, 1192, 1227], "ζ = 1/2": [50, 76, 79, 98, 103, 117, 139, 140, 155, 163, 165, 178, 182, 191, 207, 210, 220, 229, 237, 263, 286, 294, 302, 305, 311, 332, 336, 354, 361, 374, 379, 399, 399, 434, 443, 504, 507, 509, 517, 556, 572, 578, 581, 594, 596, 642, 645, 764, 780, 929, 932, 1010, 1014, 1042, 1057, 1061, 1071, 1079, 1093, 1108, 1120, 1196, 1230]}, "(0, ζ, 0)": {"ζ = 0": [0, 0, 0, 60, 103, 108, 116, 119, 140, 165, 165, 171, 185, 199, 202, 206, 226, 235, 245, 248, 256, 293, 305, 315, 327, 339, 340, 349, 349, 367, 392, 407, 418, 433, 447, 492, 514, 515, 519, 553, 555, 571, 577, 598, 608, 633, 636, 766, 774, 923, 932, 1007, 1009, 1039, 1040, 1057, 1061, 1103, 1107, 1111, 1128, 1179, 1222], "ζ = 1/4*": [37, 45, 61, 77, 105, 111, 120, 132, 152, 161, 170, 171, 185, 191, 205, 211, 216, 236, 244, 249, 274, 298, 301, 308, 314, 329, 342, 345, 359, 373, 381, 402, 415, 432, 446, 492, 509, 514, 520, 548, 559, 573, 582, 595, 607, 633, 644, 767, 774, 927, 932, 1008, 1010, 1037, 1039, 1046, 1068, 1091, 1097, 1114, 1141, 1188, 1220], "ζ = 1/2": [46, 70, 81, 93, 95, 118, 133, 142, 156, 162, 166, 182, 188, 195, 197, 215, 220, 222, 247, 252, 290, 292, 300, 310, 316, 321, 332, 350, 359, 369, 378, 388, 412, 432, 443, 498, 499, 515, 520, 545, 563, 575, 586, 595, 605, 633, 651, 767, 774, 931, 932, 1009, 1010, 1028, 1039, 1045, 1071, 1081, 1091, 1113, 1150, 1196, 1217]}, "(0, 0, ζ)": {"ζ = 0": [0, 0, 0, 61, 98, 103, 116, 119, 140, 164, 165, 171, 185, 199, 202, 206, 226, 235, 244, 248, 257, 293, 305, 315, 323, 338, 339, 349, 364, 376, 392, 407, 420, 435, 447, 490, 514, 515, 519, 554, 555, 571, 578, 589, 598, 629, 636, 770, 774, 923, 927, 1007, 1009, 1036, 1040, 1057, 1065, 1086, 1103, 1107, 1128, 1170, 1269], "ζ = 1/4*": [32, 35, 49, 70, 93, 103, 112, 118, 138, 157, 164, 172, 175, 197, 200, 216, 225, 236, 240, 245, 259, 301, 311, 317, 321, 328, 342, 349, 367, 381, 391, 403, 411, 434, 447, 491, 509, 513, 521, 554, 556, 578, 582, 591, 597, 627, 634, 771, 775, 920, 930, 1007, 1009, 1037, 1041, 1057, 1066, 1085, 1101, 1110, 1125, 1172, 1272], "ζ = 1/2": [44, 56, 65, 83, 94, 101, 110, 122, 126, 150, 160, 172, 182, 182, 203, 219, 228, 235, 239, 245, 260, 303, 310, 323, 328, 330, 337, 349, 375, 376, 396, 398, 400, 435, 446, 493, 501, 512, 522, 553, 556, 584, 585, 595, 596, 623, 633, 772, 775, 918, 931, 1008, 1008, 1038, 1042, 1057, 1067, 1085, 1097, 1118, 1118, 1174, 1275]}}, "density_of_states": {"bin_width_cm-1": 100, "percent_of_modes": [6, 16, 13, 15, 6, 13, 4, 3, 0, 3, 12, 6, 2]}, "mean_frequency_cm-1": 504, "mean_frequency_by_element_cm-1": {"Ba": 83, "V": 306, "P": 643, "O": 522}, "debye_temperature_of_the_mean_frequency_K": 966, "widest_gap_cm-1": 126, "branch_groups": [{"branches": 35, "range_cm-1": [0, 456], "kinetic_energy_percent": {"O": 64, "V": 15, "P": 12}}, {"branches": 4, "range_cm-1": [485, 530], "kinetic_energy_percent": {"O": 75, "P": 21}}, {"branches": 8, "range_cm-1": [538, 654], "kinetic_energy_percent": {"O": 71, "P": 24}}, {"branches": 2, "range_cm-1": [764, 788], "kinetic_energy_percent": {"O": 52, "P": 47}}, {"branches": 2, "range_cm-1": [914, 966], "kinetic_energy_percent": {"O": 76, "P": 24}}, {"branches": 2, "range_cm-1": [998, 1018], "kinetic_energy_percent": {"O": 87, "P": 13}}, {"branches": 10, "range_cm-1": [1025, 1275], "kinetic_energy_percent": {"O": 65, "P": 34}}], "zero_point_energy_meV_per_atom": 93.7, "vibrational_free_energy_meV_per_atom": {"50 K": 93, "100 K": 92, "200 K": 85, "298 K": 71, "600 K": -1, "1000 K": -148}, "vibrational_entropy_J_per_K_mol_atoms": {"50 K": 1.2, "100 K": 4.1, "200 K": 10.4, "298 K": 16.1, "600 K": 29.3, "1000 K": 40.8}, "isochoric_heat_capacity_J_per_K_mol_atoms": {"50 K": 2.4, "100 K": 6.3, "200 K": 12.3, "298 K": 16.0, "600 K": 21.4, "1000 K": 23.5}, "isochoric_specific_heat_at_298_K_J_per_g_K": 0.572, "mean_on_site_force_constant_N_per_m": {"Ba": 74, "V": 341, "P": 1009, "O": 364}, "rms_displacement_along_one_axis_at_298_K_Å": {"Ba": 0.114, "V": 0.068, "P": 0.071, "O": 0.094}, "rms_displacement_along_one_axis_at_0_K_Å": {"Ba": 0.042, "V": 0.038, "P": 0.04, "O": 0.058}, "rms_displacement_by_axis_at_298_K_Å": {"Ba": {"a": 0.127, "b": 0.093, "c": 0.135}, "V": {"a": 0.066, "b": 0.065, "c": 0.072}, "P": {"a": 0.072, "b": 0.072, "c": 0.07}, "O": {"a": 0.095, "b": 0.095, "c": 0.092}}}, "structure": {"cell": {"a": 6.158, "b": 6.31, "c": 7.912, "alpha": 96.44, "beta": 101.26, "gamma": 105.72}, "sites": [["Ba", "1a", 0, 0, 0], ["V", "2i", 0.3789, 0.6946, 0.2296], ["P", "2i", 0.1854, 0.47, 0.8096], ["P", "2i", 0.4792, 0.2468, 0.3341], ["O", "2i", 0.0628, 0.6764, 0.2612], ["O", "2i", 0.2176, 0.6462, 0.9674], ["O", "2i", 0.261, 0.601, 0.6589], ["O", "2i", 0.3108, 0.3609, 0.2429], ["O", "2i", 0.3355, 0.3144, 0.8463], ["O", "2i", 0.4327, 0.0233, 0.2175], ["O", "2i", 0.472, 0.2314, 0.521]], "relaxed_in": "r²SCAN+U (U = 1 eV on V)", "starting_structure": "a calculated one from the Materials Project"}, "ground_state": {"method": "r²SCAN+U", "program": "dft", "energy_above_hull_meV_per_atom": 0, "magnetic_order": "ferromagnetic", "kind_of_order_is_decided_in_this_method": false}, "notes_on_the_results": {"notes": ["The zone's boundary is listed only where a wave doubles the cell. The softest mode there has 80% of its kinetic energy on Ba and 14% on O. Ba moves furthest.", "The forces are those of its calculated ferromagnetic order at 0 K.", "The remaining notes are on the crystal's structure and ground state.", "The magnetic order is undecided, since the lowest states are too close to rank with confidence.", "The gap depends on the order: in r²SCAN+U and on the same k-points, another state, with opposed spins and no net moment, has a gap that is 0.18 eV wider."]}, "run_times": {"this_property": ["r²SCAN+U single point, 298 runs (spin-polarised): from 39 s (21 atoms, 96 k-points) to 3.1 min (42 atoms, 48 k-points) on 16 vCPUs (AMD EPYC), summing to 9.0 h.", "PBEsol+U single point, 4 runs (21 atoms, spin-polarised): from 10 s (18 k-points, light settings) to 30 s (40 k-points) on 4 vCPUs (AMD EPYC), summing to 74 s.", "PBEsol+U single point (21 atoms, 144 k-points, spin-polarised): 32 s on 16 vCPUs (AMD EPYC).", "PBEsol+U search for the lowest filling of the orbitals, 2 runs (21 atoms, 12 k-points, spin-polarised, light settings): 13 to 79 s each on 4 vCPUs (AMD EPYC).", "PBEsol+U relaxation (21 atoms, 40 k-points, spin-polarised, 6 steps): 18 s on 16 vCPUs (AMD EPYC).", "PBEsol+U single point with band energies, 2 runs (21 atoms, 144 k-points, spin-polarised): 23 s (bands at 52 k-points) and 62 s (bands at 158 k-points) on 16 vCPUs (AMD EPYC).", "PBEsol+U DFPT permittivity and Born charges with their ground state (21 atoms, 60 k-points, 96-point k-mesh for the field's response in a reduced basis, spin-polarised): 4.1 min on 16 vCPUs (AMD EPYC).", "phonopy, phonon spectrum and thermal properties from given force constants (21 atoms): 11 s on 4 vCPUs (AMD EPYC).", "phonopy, phonon density of states from given force constants (21 atoms): 6 s on 4 vCPUs (AMD EPYC).", "phonopy, phonon dispersion from given force constants (21 atoms): 2 s on 4 vCPUs (AMD EPYC).", "Together these used 145 vCPU-hours."]}}